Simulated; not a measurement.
{"film": "amorphous In–Ga–Zn oxide (In:Ga:Zn = 3:2:1)", "defect": "one added H", "method": "Plane-wave PAW DFT in VASP 6.6.1, with the potentials In_d, Ga_d_GW, Zn, O and H, at 450 eV, in a periodic amorphous cell of about 72 metal atoms, made self-consistent at the one k-point (¼, ¼, ¼). Each run begins with a rough one in PBEsol, which in a charged cell gives a BRMIX warning, as it starts from neutral atoms. Every run is a single point at a structure that r²SCAN relaxed in our DFT code, in a cell that a learned potential had quenched. A defect's structure is a minimum from a search about one site. It needn't be the lowest there, nor its charge the stable one. The cell has one defect for about 100 O, and a uniform background cancels any charge. Its O are matched to the perfect film's by the least movement, which also names any vacant site, and a distance from the defect is from the nearest of that site and its H. r²SCAN and LAK are meta-GGAs, and HSE06 is a screened hybrid. A quadrupole coupling, as NMR sees it, is C_Q = eQV_zz/h, where V_zz is the largest principal value in size of the electric field gradient at the nucleus, with the atoms at rest and no spin. η is that tensor's asymmetry, from 0 to 1, and near 1 the sign of C_Q means little. Q is 2.85783 for ²H, −25.58 for ¹⁷O, 772 for ¹¹⁵In, 107 for ⁷¹Ga and 122 for ⁶⁷Zn, in mb (Pyykkö, Mol. Phys. 116, 1328, 2018), the last good to 8%. The cores are frozen, so their polarisation is left out. The atoms described are any H, any hydroxyl's O, the nearest metal to any H on metal and, where electrons are trapped, the nearby metal or pair of metals whose spheres gain most s electrons in r²SCAN. Beside an H, those must also match the metals that hold the electrons in our DFT code. If that leaves no O or no metal, the most changed one is added, which is that within 4 Å whose 1s level the defect moves most, up or down. In, Ga and Zn count as bonded to O within 2.65, 2.35 and 2.5 Å, and to H within 2.45, 2.2 and 2.25, and H to O within 1.3.", "film's_making": "The film is modelled by 8 cubic, periodic and stoichiometric cells of 174 atoms, with no surface and no hydrogen of their own. A learned potential cooled each from a melt, at 10 K/ps from 1,900 to 700 K, at no pressure. r²SCAN relaxed the cells to zero pressure, though a cube keeps a shear stress of about 1 GPa, and aged them: it put a vacancy (neutral, and +2) or a proton at each O, or a hydride beside each metal atom, relaxed, undid that and relaxed again, and kept any form that was over 0.04 eV lower with no O–O or metal–metal bond. A wider search can still find lower ones. A sputtered or ALD film isn't made so, and its structure may differ.", "known_errors": "Against PySCF's r²SCAN with all electrons in 11 small molecules, the gradients at In, Ga and Zn were on average 10 to 12% too small with the usual potentials, and 2 to 4% with semicore ones, which free the next s and p shells. With either they were about 4% too small at O, and 3% too large at H. In four cells of amorphous InGaZnO₄, semicore potentials raised In's by 10%, Ga's by 9% and Zn's by 4%. No value here is corrected for that. In five defects' cells with the usual potentials, a cutoff of 600 eV or four k-points moved an element's in r²SCAN by under 1% on average. No larger cell was tried, and no second code has repeated a film.", "lab_check": "Against seven measured couplings of Zn, Ga and O in crystalline oxides and hydroxides, r²SCAN's median miss was 20%, which misses our bar of 15%, LAK's 20% and HSE06's 18%. r²SCAN's were 20 to 26% too small at three Ga, 43% at the one Zn, and up to 17% too large at three O. With semicore potentials, which we tried afterwards, its median miss was 18%. We found none at In or H, or in a film.", "series": "Quadrupole couplings: added H atoms in amorphous In–Ga–Zn oxide (In:Ga:Zn = 3:2:1)", "cell": {"name": "cell 8, site 107", "atoms_with_no_defect": "In36 Ga24 Zn12 O102", "side_Å": 13.08, "film's_density_g/cm³": 6.15}, "charge": "+1", "hydrogen_is": "a hydroxyl", "atoms_within_4_Å_of_the_defect_or_described_below,_by_their_numbers_in_this_cell,_xyz_in_Å": "H 174: 0.00 0.00 0.00; O 154: 0.36 0.88 0.17; O 76: 1.10 -1.63 -1.12; Ga 38: 1.71 0.79 1.48; Zn 65: -1.23 2.15 0.58; O 91: -1.73 -1.36 -1.53; Ga 57: 1.46 -0.26 -2.36; O 83: -0.27 -1.98 1.98; O 107: -2.40 1.23 -0.86; Zn 61: -0.81 -0.33 2.77; O 141: -2.12 0.95 1.86; O 87: -0.06 0.59 -2.99; Ga 54: -1.87 0.35 -2.42; Ga 51: -0.48 -2.70 -1.42; O 110: 2.51 -0.88 1.71; O 146: 0.74 0.98 3.09; Zn 62: -3.44 0.22 0.58; O 137: 2.94 0.70 -1.81; In 32: 1.54 -2.79 1.73; O 94: 3.05 1.83 0.89; O 105: -0.22 3.39 1.78", "nuclei": [{"nucleus": "²H of atom 174", "is": "a hydroxyl's H", "neighbours_(and_how_many_O_each_metal_has)": "nearest O at 0.969 and 2.27 Å; its O has Ga at 1.88 Å (4 O), Zn at 2.07 Å (5 O)", "C_Q_MHz": {"r²SCAN": 0.29, "LAK": 0.29, "HSE06": 0.291}, "η": {"r²SCAN": 0.05, "LAK": 0.05, "HSE06": 0.05}}, {"nucleus": "¹⁷O of atom 154", "is": "a hydroxyl's O", "neighbours_(and_how_many_O_each_metal_has)": "Ga at 1.88 Å (4 O), Zn at 2.07 Å (5 O); H at 0.969 Å", "from_the_defect_Å": 0.97, "in_the_perfect_film": "Ga at 1.84 Å (4 O), Ga at 1.88 Å (4 O), Zn at 2.00 Å (5 O)", "moved_from_there_Å": 0.29, "in_the_perfect_film_in_r²SCAN": {"C_Q_MHz": 5.73, "η": 0.27}, "C_Q_MHz": {"r²SCAN": -6.53, "LAK": -6.75, "HSE06": -6.55}, "η": {"r²SCAN": 0.92, "LAK": 0.85, "HSE06": 0.94}}, {"nucleus": "¹¹⁵In of atom 32", "is": "the most changed metal within 4 Å", "neighbours": "O at 2.00, 2.03, 2.11 and 2.14 Å; nearest metal In at 3.24 Å", "from_the_defect_Å": 3.63, "in_the_perfect_film": "O at 2.00, 2.03, 2.15 and 2.17 Å; nearest metal In at 3.33 Å", "moved_from_there_Å": 0.21, "in_the_perfect_film_in_r²SCAN": {"C_Q_MHz": -435, "η": 0.72}, "C_Q_MHz": {"r²SCAN": 408, "LAK": 403, "HSE06": -431}, "η": {"r²SCAN": 0.98, "LAK": 0.99, "HSE06": 1.0}}], "other_atoms_within_4_Å": {"columns": "the atom (and its neighbours), its distance from the defect in Å, C_Q in MHz in the perfect film in r²SCAN, the same here in r²SCAN, LAK and HSE06, and η here in r²SCAN", "rows": ["O 76 (InGa2) 2.27 4.14 4.50 4.22 4.65 0.27", "Ga 38 (4 O) 2.39 14.8 -15.7 -15.8 -16.4 0.89", "Zn 65 (5 O) 2.54 10.8 -11.8 -12.2 -12.0 0.70", "O 91 (InGa2) 2.68 4.89 4.55 -4.28 4.79 0.99", "Ga 57 (4 O) 2.79 8.1 -8.3 -8.4 -8.6 0.96", "O 83 (InZn2) 2.82 4.39 -4.37 -4.06 -4.67 0.73", "O 107 (InGaZn2) 2.83 1.40 1.37 1.21 1.51 0.81", "Zn 61 (4 O) 2.91 -23.0 -21.9 -22.3 -22.9 0.38", "O 141 (GaZn3) 2.98 -2.15 -2.08 -2.04 -2.15 0.47", "O 87 (InGa2, was In2Ga2) 3.05 2.76 5.61 5.20 5.87 0.28", "Ga 54 (5 O) 3.08 -7.5 5.6 5.6 6.0 0.71", "Ga 51 (4 O) 3.08 19.0 -18.1 -18.2 -18.9 0.82", "O 110 (InGa2) 3.16 5.48 5.11 4.70 5.37 0.18", "O 146 (InGa2Zn) 3.33 2.72 -2.19 -2.13 -2.26 0.68", "Zn 62 (4 O) 3.49 -19.3 -19.2 -19.5 -19.9 0.56", "O 137 (Ga2Zn) 3.52 5.60 5.70 5.37 5.91 0.80", "O 94 (Ga2Zn) 3.67 5.29 5.49 5.13 5.65 0.53", "O 105 (Ga2Zn) 3.84 5.24 5.33 4.93 5.56 0.38"]}, "run_times": ["r²SCAN ground state, with core levels and field gradients, in VASP, 2 runs (174 to 175 atoms): 523 to 703 s each on 16 vCPUs (Intel Xeon).", "LAK ground state, with core levels and field gradients, in VASP (175 atoms): 918 s on 16 vCPUs (AMD EPYC).", "HSE06 ground state, with core levels and field gradients, in VASP (175 atoms): 3,358 s on 16 vCPUs (AMD EPYC)."]}